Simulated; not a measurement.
{"formula": "LiTlPbO4", "space_group": "Imma", "property": "Bader charges", "method": {"name": "r²SCAN, with Bader's analysis of the density", "program": "our DFT code", "known_error": "In our tests on over 100 crystals, our DFT code's and VASP's mean charges of an element differed by 0.01 e in the median, and by about 0.3 e at most, in perchlorates, where our DFT code's match a calculation with all the electrons."}, "notes": ["A Bader charge is not an oxidation state: in a salt it's usually smaller, and in an alloy it also counts how the atoms share the space.", "Our own script averages the atoms' charges, and gives any maximum of the density on a bond between two like atoms of a non-metal or metalloid to those atoms.", "The values leave out spin–orbit coupling.", "The remaining notes are on the crystal's structure and ground state.", "The gap in r²SCAN is typically 20 to 30% too narrow, by our tests."], "structure": {"cell": {"a": 6.543, "b": 6.583, "c": 9.321}, "sites": [["Li", "4e", 0, 0.25, 0.6122], ["Tl", "4a", 0, 0, 0], ["Pb", "4c", 0.25, 0.25, 0.25], ["O", "8h", 0, 0.0235, 0.2471], ["O", "8i", 0.2378, 0.25, 0.0164]], "relaxed_in": "r²SCAN", "starting_structure": "a calculated one from the Alexandria database"}, "values": {"mean_charges_e": {"Li": 0.92, "Tl": 1.57, "Pb": 2.06, "O": -1.14}, "mean_basin_volumes_Å3": {"Li": 3.9, "Tl": 15.7, "Pb": 13.9, "O": 16.7}}, "ground_state": {"method": "r²SCAN", "program": "our DFT code", "energy_above_hull_meV_per_atom": 24, "magnetic_order": "none"}, "run_times": {"this_property": ["Our DFT code, r²SCAN single point with Bader charges (14 atoms, 192 k-points): 25 s on 4 vCPUs (Intel Xeon)."]}}